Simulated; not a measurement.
{"formula": "Sr2RhTeO6", "space_group": "C2/m", "property": "magnetic ground state among collinear orders", "method": {"name": "r²SCAN", "program": "dft", "known_error": "On insulators without a U in our tests, it told rightly whether a magnet has a net moment or is an antiferromagnet in 124 of 135, missed measured ordered moments by 0.4 μB on average, and gave an order to 9 of 22 that really have none. Its competing phases and elements may have used any of our builds. Put on one zero, their energies agreed within 0.13 meV per atom in nine of ten, but about one magnetic run in fifty ended in another state."}, "notes": ["The moments are spins alone, and a site's is that within a sphere whose radius is about 0.4 of its atom's shortest bond. That holds only a third to three quarters of a 4d or 5d ion's spin.", "A label such as O2 counts that element's sites, in the structure's order.", "The values with spin–orbit coupling rest on a further run, with no atom moved and the spins started along c. All the others leave it out.", "The magnetic orders were compared without spin–orbit coupling, which is strong on Rh, and can change which is lowest."], "caution": "Some of these results are doubtful; see the notes after them.", "values": {"magnetic_order": "antiferromagnetic", "kind_of_order_is_decided_in_this_method": true, "net_moment_μB_per_formula_unit": 0.0, "site_moments_μB": {"Rh": [0.63, -0.63], "O2": [0.05, -0.05]}, "with_spin_orbit": {"sizes_of_spin_moments_μB": {"Rh": 0.62}}, "without_it_on_the_same_k_points": {"sizes_of_spin_moments_μB": {"Rh": 0.63}}, "list_of_orders": [{"order": "the ground state's order (spins opposed in all of the Rh–Rh pairs at 4.95 Å, all at 5.40 Å and half at 6.06 Å)", "energy_meV_per_magnetic_atom": -13.0}, {"order": "spins opposed in none of the Rh–Rh pairs at 4.95 Å, all at 5.40 Å and half at 6.06 Å", "energy_meV_per_magnetic_atom": -12.9}, {"order": "spins opposed in all of the Rh–Rh pairs at 4.95 Å, none at 5.40 Å and none at 6.06 Å", "energy_meV_per_magnetic_atom": -0.2}, {"order": "parallel spins", "energy_meV_per_magnetic_atom": 0}]}, "structure": {"cell": {"a": 10.849, "b": 5.404, "c": 4.955, "beta": 108.2}, "sites": [["Sr", "4i", 0.2284, 0, 0.7164], ["Rh", "2a", 0, 0, 0], ["Te", "2d", 0, 0.5, 0.5], ["O", "4i", 0.3293, 0, 0.2347], ["O", "8j", 0.0722, 0.25, 0.3024]], "relaxed_in": "r²SCAN", "starting_structure": "a calculated one from the Alexandria database"}, "ground_state": {"method": "r²SCAN", "program": "dft", "energy_above_hull_meV_per_atom": 87}, "notes_on_the_results": {"notes": ["By their coarse meshes of k-points, the list's energies can be several meV off.", "Spins are opposed in all of the Rh–Rh pairs at 4.95 Å and in all at 5.40 Å. The spins form alternating (1 1 −1) layers, 3.6 Å apart.", "This is the lowest state found from seven collinear starts. The list's distances and energies, per Rh, are from rougher runs with fewer k-points, on the structure relaxed from parallel spins. With the full k-points, and relaxed only where that promised a gain, this state lies 13.0 meV per Rh below parallel spins. Relaxing this order promised next to no gain, so its structure is the one to which the parallel start relaxed. The list leaves out further states, from +0.1 up.", "Without a U, the gap in r²SCAN of a compound with moments on an open d shell can be several times too narrow."]}}